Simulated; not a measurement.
{"series": "on amorphous HfO₂ with 6.7 OH per nm²: HfL₄ binds at O–H and loses L as HL", "what_changes": "the ligand L", "about": "These values are gathered from the members' own records, and the series may have further members that aren't given here. A pair of members is compared in the methods that have both. The methods disagree on it if two put it in opposite orders, each by more than any stated margin, and it's otherwise too close to tell if one is within that margin. Signs are counted likewise. A percentage is null where the mean size is within the margin. Agreement between methods doesn't show that they're right.", "quantities": [{"quantity": "the barrier from the lowest earlier minimum on the surface to the saddle, in eV", "methods_and_checks": ["Plane-wave PAW DFT on slabs in the DFT code, with no zero-point terms. A learned potential proposed the structures, r²SCAN+rVV10 converged them, and any other method is a single point on those. This sort of step missed our check against measurements. Against 4 measured apparent activation energies, of silanes with silica's OH and of water with Al–CH₃, with zero-point terms added, r²SCAN+rVV10 was off by 0.27 eV on average (31% of their mean size), and too low in 2. On the same structures the error was 0.26 eV (30%) in HSE06-D3(BJ), 0.28 eV (33%) in rev-vdW-DF2, 0.48 eV (56%) in RPBE. Of 5 differences over 0.3 eV between those cases, r²SCAN+rVV10 had the right sign in 3, and was off by 0.45 eV (55%) on average. One reference was measured in supercritical CO₂, and one is our slope through two measured rates. No barrier of a metal precursor, or on a nitride, was checked. As a rough test of energies, one molecule's ligand exchanges in r²SCAN+rVV10 released this share of a whole cycle's measured heat, which includes the film's condensation: 72% for Al₂O₃. RPBE has no dispersion term, so can put a state that dispersion binds, as it does a large adsorbed molecule, far too high. The methods' agreement is therefore also counted without it."], "members": [{"member": "Cl", "note": "It lies at whichever site of one amorphous patch its own search chose, so a difference from another member can be that of their sites.", "r²SCAN+rVV10": 1.14, "HSE06-D3(BJ)": 1.15, "rev-vdW-DF2": 1.03, "RPBE": 0.94, "ωB97M-V": 1.32}, {"member": "NMe₂", "note": "Its own record lists a doubt. It lies at whichever site of one amorphous patch its own search chose, so a difference from another member can be that of their sites.", "r²SCAN+rVV10": 0.14, "HSE06-D3(BJ)": 0.18, "rev-vdW-DF2": 0.14, "RPBE": 0.27, "ωB97M-V": 0.25}], "agreement": {"margin": 0.03, "all methods but RPBE": {"on_each_member's_sign": {"agree": 2, "disagree": 0}, "on_each_pair's_order": {"agree": 1, "disagree": 0}}, "all methods": {"on_each_member's_sign": {"agree": 2, "disagree": 0}, "on_each_pair's_order": {"agree": 1, "disagree": 0}}, "HSE06-D3(BJ) against r²SCAN+rVV10": {"on_each_member's_sign": {"agree": 2, "disagree": 0}, "on_each_pair's_order": {"agree": 1, "disagree": 0}, "mean_difference": 0.025, "mean_absolute_difference_as_percent_of_the_mean_size": 3.9, "mean_absolute_difference_in_changes_between_members_as_percent_of_their_mean_size": 3.0}, "rev-vdW-DF2 against r²SCAN+rVV10": {"on_each_member's_sign": {"agree": 2, "disagree": 0}, "on_each_pair's_order": {"agree": 1, "disagree": 0}, "mean_difference": -0.055, "mean_absolute_difference_as_percent_of_the_mean_size": 8.6, "mean_absolute_difference_in_changes_between_members_as_percent_of_their_mean_size": 11.0}, "ωB97M-V against r²SCAN+rVV10": {"on_each_member's_sign": {"agree": 2, "disagree": 0}, "on_each_pair's_order": {"agree": 1, "disagree": 0}, "mean_difference": 0.145, "mean_absolute_difference_as_percent_of_the_mean_size": 22.7, "mean_absolute_difference_in_changes_between_members_as_percent_of_their_mean_size": 7.0}, "RPBE against r²SCAN+rVV10": {"on_each_member's_sign": {"agree": 2, "disagree": 0}, "on_each_pair's_order": {"agree": 1, "disagree": 0}, "mean_difference": -0.035, "mean_absolute_difference_as_percent_of_the_mean_size": 25.8, "mean_absolute_difference_in_changes_between_members_as_percent_of_their_mean_size": 33.0}}}, {"quantity": "the largest rise on the whole way from the reactants to the products, any desorption included, in eV", "methods_and_checks": ["Plane-wave PAW DFT on slabs in the DFT code, with no zero-point terms. A learned potential proposed the structures, r²SCAN+rVV10 converged them, and any other method is a single point on those. This sort of step missed our check against measurements. Against 4 measured apparent activation energies, of silanes with silica's OH and of water with Al–CH₃, with zero-point terms added, r²SCAN+rVV10 was off by 0.27 eV on average (31% of their mean size), and too low in 2. On the same structures the error was 0.26 eV (30%) in HSE06-D3(BJ), 0.28 eV (33%) in rev-vdW-DF2, 0.48 eV (56%) in RPBE. Of 5 differences over 0.3 eV between those cases, r²SCAN+rVV10 had the right sign in 3, and was off by 0.45 eV (55%) on average. One reference was measured in supercritical CO₂, and one is our slope through two measured rates. No barrier of a metal precursor, or on a nitride, was checked. As a rough test of energies, one molecule's ligand exchanges in r²SCAN+rVV10 released this share of a whole cycle's measured heat, which includes the film's condensation: 72% for Al₂O₃. RPBE has no dispersion term, so can put a state that dispersion binds, as it does a large adsorbed molecule, far too high. The methods' agreement is therefore also counted without it."], "members": [{"member": "Cl", "note": "It lies at whichever site of one amorphous patch its own search chose, so a difference from another member can be that of their sites.", "r²SCAN+rVV10": 1.32, "HSE06-D3(BJ)": 1.35, "rev-vdW-DF2": 1.14, "RPBE": 0.94, "ωB97M-V": 1.36}, {"member": "NMe₂", "note": "Its own record lists a doubt. It lies at whichever site of one amorphous patch its own search chose, so a difference from another member can be that of their sites.", "r²SCAN+rVV10": 1.25, "HSE06-D3(BJ)": 1.18, "rev-vdW-DF2": 1.1, "RPBE": 0.27, "ωB97M-V": 1.34}], "agreement": {"margin": 0.03, "all methods but RPBE": {"on_each_member's_sign": {"agree": 2, "disagree": 0}, "on_each_pair's_order": {"agree": 0, "disagree": 0, "too_close_to_tell": 1}}, "all methods": {"on_each_member's_sign": {"agree": 2, "disagree": 0}, "on_each_pair's_order": {"agree": 0, "disagree": 0, "too_close_to_tell": 1}}, "HSE06-D3(BJ) against r²SCAN+rVV10": {"on_each_member's_sign": {"agree": 2, "disagree": 0}, "on_each_pair's_order": {"agree": 1, "disagree": 0}, "mean_difference": -0.02, "mean_absolute_difference_as_percent_of_the_mean_size": 3.9, "mean_absolute_difference_in_changes_between_members_as_percent_of_their_mean_size": 142.9}, "rev-vdW-DF2 against r²SCAN+rVV10": {"on_each_member's_sign": {"agree": 2, "disagree": 0}, "on_each_pair's_order": {"agree": 1, "disagree": 0}, "mean_difference": -0.165, "mean_absolute_difference_as_percent_of_the_mean_size": 12.8, "mean_absolute_difference_in_changes_between_members_as_percent_of_their_mean_size": 42.9}, "ωB97M-V against r²SCAN+rVV10": {"on_each_member's_sign": {"agree": 2, "disagree": 0}, "on_each_pair's_order": {"agree": 0, "disagree": 0, "too_close_to_tell": 1}, "mean_difference": 0.065, "mean_absolute_difference_as_percent_of_the_mean_size": 5.1, "mean_absolute_difference_in_changes_between_members_as_percent_of_their_mean_size": 71.4}, "RPBE against r²SCAN+rVV10": {"on_each_member's_sign": {"agree": 2, "disagree": 0}, "on_each_pair's_order": {"agree": 1, "disagree": 0}, "mean_difference": -0.68, "mean_absolute_difference_as_percent_of_the_mean_size": 52.9, "mean_absolute_difference_in_changes_between_members_as_percent_of_their_mean_size": 857.1}}}, {"quantity": "the saddle's energy from the gas, in eV", "methods_and_checks": ["Plane-wave PAW DFT on slabs in the DFT code, with no zero-point terms. A learned potential proposed the structures, r²SCAN+rVV10 converged them, and any other method is a single point on those. This sort of step missed our check against measurements. Against 4 measured apparent activation energies, of silanes with silica's OH and of water with Al–CH₃, with zero-point terms added, r²SCAN+rVV10 was off by 0.27 eV on average (31% of their mean size), and too low in 2. On the same structures the error was 0.26 eV (30%) in HSE06-D3(BJ), 0.28 eV (33%) in rev-vdW-DF2, 0.48 eV (56%) in RPBE. Of 5 differences over 0.3 eV between those cases, r²SCAN+rVV10 had the right sign in 3, and was off by 0.45 eV (55%) on average. One reference was measured in supercritical CO₂, and one is our slope through two measured rates. No barrier of a metal precursor, or on a nitride, was checked. As a rough test of energies, one molecule's ligand exchanges in r²SCAN+rVV10 released this share of a whole cycle's measured heat, which includes the film's condensation: 72% for Al₂O₃. RPBE has no dispersion term, so can put a state that dispersion binds, as it does a large adsorbed molecule, far too high. The methods' agreement is therefore also counted without it."], "members": [{"member": "Cl", "note": "It lies at whichever site of one amorphous patch its own search chose, so a difference from another member can be that of their sites.", "r²SCAN+rVV10": -1.71, "HSE06-D3(BJ)": -1.88, "rev-vdW-DF2": -1.33, "RPBE": -0.01, "ωB97M-V": -1.69}, {"member": "NMe₂", "note": "Its own record lists a doubt. It lies at whichever site of one amorphous patch its own search chose, so a difference from another member can be that of their sites.", "r²SCAN+rVV10": -2.05, "HSE06-D3(BJ)": -2.0, "rev-vdW-DF2": -1.7, "RPBE": 0.2, "ωB97M-V": -1.99}], "agreement": {"margin": 0.03, "all methods but RPBE": {"on_each_member's_sign": {"agree": 2, "disagree": 0}, "on_each_pair's_order": {"agree": 1, "disagree": 0}}, "all methods": {"on_each_member's_sign": {"agree": 0, "disagree": 1, "too_close_to_tell": 1}, "on_each_pair's_order": {"agree": 0, "disagree": 1}}, "HSE06-D3(BJ) against r²SCAN+rVV10": {"on_each_member's_sign": {"agree": 2, "disagree": 0}, "on_each_pair's_order": {"agree": 1, "disagree": 0}, "mean_difference": -0.06, "mean_absolute_difference_as_percent_of_the_mean_size": 5.9, "mean_absolute_difference_in_changes_between_members_as_percent_of_their_mean_size": 64.7}, "rev-vdW-DF2 against r²SCAN+rVV10": {"on_each_member's_sign": {"agree": 2, "disagree": 0}, "on_each_pair's_order": {"agree": 1, "disagree": 0}, "mean_difference": 0.365, "mean_absolute_difference_as_percent_of_the_mean_size": 19.4, "mean_absolute_difference_in_changes_between_members_as_percent_of_their_mean_size": 8.8}, "ωB97M-V against r²SCAN+rVV10": {"on_each_member's_sign": {"agree": 2, "disagree": 0}, "on_each_pair's_order": {"agree": 1, "disagree": 0}, "mean_difference": 0.04, "mean_absolute_difference_as_percent_of_the_mean_size": 2.1, "mean_absolute_difference_in_changes_between_members_as_percent_of_their_mean_size": 11.8}, "RPBE against r²SCAN+rVV10": {"on_each_member's_sign": {"agree": 0, "disagree": 1, "too_close_to_tell": 1}, "on_each_pair's_order": {"agree": 0, "disagree": 1}, "mean_difference": 1.98, "mean_absolute_difference_as_percent_of_the_mean_size": 105.1, "mean_absolute_difference_in_changes_between_members_as_percent_of_their_mean_size": 161.8}}}, {"quantity": "the adsorption energy, in eV", "methods_and_checks": ["Plane-wave PAW DFT on slabs in the DFT code, with no zero-point terms. A learned potential proposed the structures, r²SCAN+rVV10 converged them, and any other method is a single point on those. This sort of step missed our check against measurements. Against 4 measured apparent activation energies, of silanes with silica's OH and of water with Al–CH₃, with zero-point terms added, r²SCAN+rVV10 was off by 0.27 eV on average (31% of their mean size), and too low in 2. On the same structures the error was 0.26 eV (30%) in HSE06-D3(BJ), 0.28 eV (33%) in rev-vdW-DF2, 0.48 eV (56%) in RPBE. Of 5 differences over 0.3 eV between those cases, r²SCAN+rVV10 had the right sign in 3, and was off by 0.45 eV (55%) on average. One reference was measured in supercritical CO₂, and one is our slope through two measured rates. No barrier of a metal precursor, or on a nitride, was checked. As a rough test of energies, one molecule's ligand exchanges in r²SCAN+rVV10 released this share of a whole cycle's measured heat, which includes the film's condensation: 72% for Al₂O₃. RPBE has no dispersion term, so can put a state that dispersion binds, as it does a large adsorbed molecule, far too high. The methods' agreement is therefore also counted without it."], "members": [{"member": "Cl", "note": "It lies at whichever site of one amorphous patch its own search chose, so a difference from another member can be that of their sites.", "r²SCAN+rVV10": -2.85, "HSE06-D3(BJ)": -3.03, "rev-vdW-DF2": -2.37, "RPBE": -0.95, "ωB97M-V": -3.01}, {"member": "NMe₂", "note": "Its own record lists a doubt. In its adsorbed state a bond of the surface's own has already changed. It lies at whichever site of one amorphous patch its own search chose, so a difference from another member can be that of their sites.", "r²SCAN+rVV10": -2.19, "HSE06-D3(BJ)": -2.18, "rev-vdW-DF2": -1.83, "RPBE": -0.07, "ωB97M-V": -2.24}], "agreement": {"margin": 0.03, "all methods but RPBE": {"on_each_member's_sign": {"agree": 2, "disagree": 0}, "on_each_pair's_order": {"agree": 1, "disagree": 0}}, "all methods": {"on_each_member's_sign": {"agree": 2, "disagree": 0}, "on_each_pair's_order": {"agree": 1, "disagree": 0}}, "HSE06-D3(BJ) against r²SCAN+rVV10": {"on_each_member's_sign": {"agree": 2, "disagree": 0}, "on_each_pair's_order": {"agree": 1, "disagree": 0}, "mean_difference": -0.085, "mean_absolute_difference_as_percent_of_the_mean_size": 3.8, "mean_absolute_difference_in_changes_between_members_as_percent_of_their_mean_size": 28.8}, "rev-vdW-DF2 against r²SCAN+rVV10": {"on_each_member's_sign": {"agree": 2, "disagree": 0}, "on_each_pair's_order": {"agree": 1, "disagree": 0}, "mean_difference": 0.42, "mean_absolute_difference_as_percent_of_the_mean_size": 16.7, "mean_absolute_difference_in_changes_between_members_as_percent_of_their_mean_size": 18.2}, "ωB97M-V against r²SCAN+rVV10": {"on_each_member's_sign": {"agree": 2, "disagree": 0}, "on_each_pair's_order": {"agree": 1, "disagree": 0}, "mean_difference": -0.105, "mean_absolute_difference_as_percent_of_the_mean_size": 4.2, "mean_absolute_difference_in_changes_between_members_as_percent_of_their_mean_size": 16.7}, "RPBE against r²SCAN+rVV10": {"on_each_member's_sign": {"agree": 2, "disagree": 0}, "on_each_pair's_order": {"agree": 1, "disagree": 0}, "mean_difference": 2.01, "mean_absolute_difference_as_percent_of_the_mean_size": 79.8, "mean_absolute_difference_in_changes_between_members_as_percent_of_their_mean_size": 33.3}}}, {"quantity": "the reaction energy, in eV", "methods_and_checks": ["Plane-wave PAW DFT on slabs in the DFT code, with no zero-point terms. A learned potential proposed the structures, r²SCAN+rVV10 converged them, and any other method is a single point on those. This sort of step missed our check against measurements. Against 4 measured apparent activation energies, of silanes with silica's OH and of water with Al–CH₃, with zero-point terms added, r²SCAN+rVV10 was off by 0.27 eV on average (31% of their mean size), and too low in 2. On the same structures the error was 0.26 eV (30%) in HSE06-D3(BJ), 0.28 eV (33%) in rev-vdW-DF2, 0.48 eV (56%) in RPBE. Of 5 differences over 0.3 eV between those cases, r²SCAN+rVV10 had the right sign in 3, and was off by 0.45 eV (55%) on average. One reference was measured in supercritical CO₂, and one is our slope through two measured rates. No barrier of a metal precursor, or on a nitride, was checked. As a rough test of energies, one molecule's ligand exchanges in r²SCAN+rVV10 released this share of a whole cycle's measured heat, which includes the film's condensation: 72% for Al₂O₃. RPBE has no dispersion term, so can put a state that dispersion binds, as it does a large adsorbed molecule, far too high. The methods' agreement is therefore also counted without it."], "members": [{"member": "Cl", "note": "It lies at whichever site of one amorphous patch its own search chose, so a difference from another member can be that of their sites.", "r²SCAN+rVV10": -1.53, "HSE06-D3(BJ)": -1.68, "rev-vdW-DF2": -1.23, "RPBE": -0.31, "ωB97M-V": -1.65}, {"member": "NMe₂", "note": "Its own record lists a doubt. In RPBE another of its products lies lower. It lies at whichever site of one amorphous patch its own search chose, so a difference from another member can be that of their sites.", "r²SCAN+rVV10": -2.44, "HSE06-D3(BJ)": -2.51, "rev-vdW-DF2": -2.04, "RPBE": -0.36, "ωB97M-V": -2.52}], "agreement": {"margin": 0.03, "all methods but RPBE": {"on_each_member's_sign": {"agree": 2, "disagree": 0}, "on_each_pair's_order": {"agree": 1, "disagree": 0}}, "all methods": {"on_each_member's_sign": {"agree": 2, "disagree": 0}, "on_each_pair's_order": {"agree": 1, "disagree": 0}}, "HSE06-D3(BJ) against r²SCAN+rVV10": {"on_each_member's_sign": {"agree": 2, "disagree": 0}, "on_each_pair's_order": {"agree": 1, "disagree": 0}, "mean_difference": -0.11, "mean_absolute_difference_as_percent_of_the_mean_size": 5.5, "mean_absolute_difference_in_changes_between_members_as_percent_of_their_mean_size": 8.8}, "rev-vdW-DF2 against r²SCAN+rVV10": {"on_each_member's_sign": {"agree": 2, "disagree": 0}, "on_each_pair's_order": {"agree": 1, "disagree": 0}, "mean_difference": 0.35, "mean_absolute_difference_as_percent_of_the_mean_size": 17.6, "mean_absolute_difference_in_changes_between_members_as_percent_of_their_mean_size": 11.0}, "ωB97M-V against r²SCAN+rVV10": {"on_each_member's_sign": {"agree": 2, "disagree": 0}, "on_each_pair's_order": {"agree": 1, "disagree": 0}, "mean_difference": -0.1, "mean_absolute_difference_as_percent_of_the_mean_size": 5.0, "mean_absolute_difference_in_changes_between_members_as_percent_of_their_mean_size": 4.4}, "RPBE against r²SCAN+rVV10": {"on_each_member's_sign": {"agree": 2, "disagree": 0}, "on_each_pair's_order": {"agree": 1, "disagree": 0}, "mean_difference": 1.65, "mean_absolute_difference_as_percent_of_the_mean_size": 83.1, "mean_absolute_difference_in_changes_between_members_as_percent_of_their_mean_size": 94.5}}}]}